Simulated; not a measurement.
{"formula": "C7H4CoO2S", "space_group": "C2/c", "property": "altermagnetism and spin splitting", "method": {"name": "r²SCAN+rVV10", "program": "dft", "known_error": "Its classing of a given order agreed with a second analysis for all 137 antiferromagnets in our tests, so it is as sure as the calculated order and structure."}, "notes": ["The remaining notes are on the crystal's structure and ground state.", "Without a U, the gap in r²SCAN+rVV10 of a compound with moments on an open d shell can be several times too narrow.", "r²SCAN+rVV10 can choose the wrong magnetic order, or give one to a crystal that really has none."], "structure": {"cell": {"a": 27.707, "b": 7.582, "c": 6.563, "beta": 101.92}, "sites": [["Co", "8f", 0.2228, 0.0529, 0.496], ["H", "8f", 0.0064, 0.185, 0.5445], ["H", "8f", 0.0351, 0.4908, 0.6397], ["H", "8f", 0.0676, 0.0572, 0.067], ["H", "8f", 0.1247, 0.4484, 0.246], ["C", "8f", 0.0455, 0.2134, 0.5916], ["C", "8f", 0.0614, 0.3844, 0.6449], ["C", "8f", 0.0796, 0.0773, 0.6028], ["C", "8f", 0.1115, 0.419, 0.7055], ["C", "8f", 0.1301, 0.1102, 0.6625], ["C", "8f", 0.1461, 0.2844, 0.7111], ["C", "8f", 0.1989, 0.3358, 0.7667], ["O", "8f", 0.2112, 0.4485, 0.9083], ["O", "8f", 0.2298, 0.2706, 0.6666], ["S", "8f", 0.1705, 0.0735, 0.1829]], "relaxed_in": "r²SCAN+rVV10", "starting_structure": "a measured one from the Crystallography Open Database"}, "values": {"is_altermagnet": false, "largest_spin_moment_within_a_sphere_μB": 2.31, "best_other_order_less_best_altermagnet_meV_per_magnetic_atom": -1.5}, "ground_state": {"method": "r²SCAN+rVV10", "program": "dft", "energy_above_hull_meV_per_atom": 228, "magnetic_order": "antiferromagnetic"}, "notes_on_the_results": {"notes": ["In the calculated order, spins are opposed in all of the Co–Co pairs at 3.34 Å and in all at 3.38 Å. The real crystal's pattern can be another.", "It isn't an altermagnet, since an inversion takes one spin's atoms to the other's, which makes the two spins' bands the same at every k-point. Of the orders that were searched, the best altermagnet lies 1.5 meV per Co higher. That compares the best order of each sort on the structure and k-points of the search's rougher runs, and so leaves out what each gains by relaxing."]}}